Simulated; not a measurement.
{"formula": "YAgNiF6", "space_group": "P-31c", "property": "orbital make-up of the electronic states", "method": {"name": "r²SCAN+U (U = 2.4 eV on Ni), with Löwdin's projections of the states", "program": "our DFT code", "known_error": "In our tests on eleven compounds of Cr to Ni, VASP's U, which acts on other orbitals than our DFT code's, gave the d states 1 to 9 points more of the valence edge, in one made the lowest empty state another band's, and moved the d states' centre up by up to 0.4 eV and the anion's p down by up to 0.6 in the five where those were compared, while another choice of orbitals often changes a share by 10 to 60% of itself."}, "notes": ["Our DFT code projects the states on free atoms' orbitals, made orthogonal by Löwdin's method, and our own script averages over energy, so counts and shares are approximate.", "A shell's centre is the mean energy of the middle 80% of its filled states, over all its element's atoms, and its marks are the means around their 10% and 90% points. Its count includes its share of the bonds, so a formally empty shell has one too.", "What a shell has below the lowest energy that is counted, as in the 2s bands of N, O and F, is left out, so its count can be short.", "Energies are from the valence-band top, and states are counted down to −12 eV. A shell may have gaps between its marks, so its centre is a mean and needn't be a level. Weight in a distant band can pull a mark far out, and the centre too.", "The U lowers the filled states of the shell that it acts on and raises the empty ones, so these figures depend on its size.", "The shares of the highest filled and the lowest empty state are means over any states that are degenerate with them. Those within 0.3 eV can differ, since a flatter band nearby can outweigh that state.", "The d shell of Y is wide enough to take in part of the neighbours' states, so its weight in the filled states can be too high.", "The remaining notes are on the crystal's structure and ground state.", "In our tests on five chlorides and bromides, the gap in r²SCAN with a U was up to 1.5 eV too narrow. We have tested no fluoride, whose gap may be several eV too narrow.", "r²SCAN+U can choose the wrong magnetic order, or give one to a crystal that really has none."], "caution": "Some of these results are doubtful; see the notes after them.", "values": {"filled_shells": {"Ag 4d": {"electrons_per_atom": 10.0, "centre_eV": -0.58, "lower_mark_eV": -1.9, "upper_mark_eV": -0.1}, "Y 4d": {"electrons_per_atom": 0.9, "centre_eV": -4.72, "lower_mark_eV": -5.7, "upper_mark_eV": -3.0}, "Ni 3d": {"electrons_per_atom": 8.1, "centre_eV": -2.85, "lower_mark_eV": -5.8, "upper_mark_eV": -1.6}, "F 2p": {"electrons_per_atom": 5.6, "centre_eV": -4.09, "lower_mark_eV": -5.4, "upper_mark_eV": -2.6}}, "shares_within_0.3_eV_of_the_valence_band_top_percent": {"Ag 4d": 83, "F 2p": 14, "Ni 3d": 2, "the rest": 1}, "shares_within_0.3_eV_of_the_conduction_band_bottom_percent": {"F 2p": 3, "Y 4d": 1, "the rest": 96}, "shares_of_the_highest_filled_state_percent": {"Ag 4d": 80, "F 2p": 17, "Ni 3d": 1, "the rest": 1}, "shares_of_the_lowest_empty_state_percent": {"F 2p": 1, "the rest": 98}}, "structure": {"cell": {"a": 5.65, "c": 9.683}, "sites": [["Ag", "2b", 0, 0, 0], ["Y", "2c", "1/3", "2/3", 0.25], ["Ni", "2d", "2/3", "1/3", 0.25], ["F", "12i", 0.0227, 0.3776, 0.6379]], "relaxed_in": "r²SCAN+U (U = 2.4 eV on Ni)", "starting_structure": "a calculated one from the Alexandria database"}, "ground_state": {"method": "r²SCAN+U", "program": "our DFT code", "energy_above_hull_meV_per_atom": 120, "magnetic_order": "antiferromagnetic", "kind_of_order_is_decided_in_this_method": false}, "notes_on_the_results": {"notes": ["The rest of the states lies in shells that aren't named, such as most elements' outer s, or in no orbital, as between the atoms. At the conduction-band bottom it is so large that the named shells are a poor description. Most metals' empty p shells aren't projected on, so their neighbours' counts and shares take in part of that weight.", "The remaining notes are on the crystal's structure and ground state.", "The magnetic order is undecided, since the lowest states are too close to rank with confidence.", "The gap depends on the order: in r²SCAN+U and on the same k-points, another state, with a net moment of 2.0 μB per formula unit, has a gap that is 0.06 eV narrower."]}, "run_times": {"this_property": ["Our DFT code, r²SCAN+U single point with density of states (18 atoms, 75 k-points, 864-point k-mesh for the density of states, spin-polarised): 77 s on 16 vCPUs (AMD EPYC)."]}}